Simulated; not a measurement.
{"formula": "Li4GdOsO6", "space_group": "C2", "property": "Bader charges", "method": {"name": "r²SCAN, with Bader's analysis of the density", "program": "our DFT code", "known_error": "In our tests on over 100 crystals, our DFT code's and VASP's mean charges of an element differed by 0.01 e in the median, and by about 0.3 e at most, in perchlorates, where our DFT code's match a calculation with all the electrons."}, "notes": ["A Bader charge is not an oxidation state: in a salt it's usually smaller, and in an alloy it also counts how the atoms share the space.", "Our own script averages the atoms' charges, and gives any maximum of the density on a bond between two like atoms of a non-metal or metalloid to those atoms.", "The values leave out spin–orbit coupling.", "The remaining notes are on the crystal's structure and ground state.", "With spin–orbit coupling a gap in r²SCAN is usually too narrow, so it needn't be nearer the real one than the gap without.", "The magnetic orders were compared without spin–orbit coupling, which is strong on Os, and can change which is lowest.", "r²SCAN can choose the wrong magnetic order, or give one to a crystal that really has none."], "caution": "The crystal's structure or ground state is in some doubt; see the notes after the results.", "structure": {"cell": {"a": 5.332, "b": 9.603, "c": 5.162, "beta": 106.98}, "sites": [["Li", "2a", 0, 0, 0], ["Li", "2a", 0, 0.2711, 0], ["Li", "2a", 0, 0.6744, 0], ["Li", "2b", 0, 0.8041, 0.5], ["Gd", "2b", 0, 0.4706, 0.5], ["Os", "2b", 0, 0.1406, 0.5], ["O", "4c", 0.2062, -0.0065, 0.7357], ["O", "4c", 0.2355, 0.145, 0.2647], ["O", "4c", 0.2229, 0.2864, 0.7349]], "relaxed_in": "r²SCAN", "starting_structure": "a calculated one from the Open Quantum Materials Database"}, "values": {"mean_charges_e": {"Li": 0.9, "Gd": 2.09, "Os": 2.2, "O": -1.32}, "mean_basin_volumes_Å3": {"Li": 3.2, "Gd": 14.0, "Os": 10.8, "O": 14.8}}, "ground_state": {"method": "r²SCAN", "program": "our DFT code", "energy_above_hull_meV_per_atom": 40, "magnetic_order": "antiferromagnetic"}, "notes_on_the_results": {"notes": ["The remaining notes are on the crystal's structure and ground state.", "Without a U, the gap in r²SCAN of a compound with moments on an open d shell can be several times too narrow."]}, "run_times": {"this_property": ["Our DFT code, r²SCAN single point with Bader charges (24 atoms, 144 k-points, spin-polarised): 84 s on 16 vCPUs (Intel Xeon)."]}}